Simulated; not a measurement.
{"formula": "BaHo2PdO5", "space_group": "P4/mbm", "property": "vacancy", "of": {"defect": "O vacancy", "site": ["O", "8k", 0.3592, 0.8592, 0.2603], "charge": 0}, "method": {"name": "r²SCAN supercell, relaxed in a fixed cell", "program": "our DFT code", "known_error": "In 25 pure metals the vacancy's energy was 0.3 eV from the measured one on average and up to 1.1 eV off, and O's in twelve oxides 0.8 eV and up to 1.9; no alloy or metallic compound was checked, and of magnetic compounds only two oxides, whose O vacancies were 0.3 and 0.9 eV too high."}, "notes": ["It is in a supercell of 72 atoms that repeats every 10.9 Å.", "The 4f electrons of Ho are held in the core, so a vacancy's electrons or holes can't change their number here. If they do in the real crystal, the vacancy takes less energy.", "In the compound the chemical potential of O is at most its element's, and wherever it is lower, the vacancy costs less by as much.", "Only the neutral defect was calculated, though in a crystal with a gap a charged one may cost less.", "An element's sites are numbered in the order in which the structure lists them.", "The remaining notes are on the crystal's structure and ground state.", "Ho is calculated as trivalent, with its 4f electrons held in the core, so their moment and levels are left out. Its PAW file is pslibrary's, regenerated with an added f projector that was set by agreement with VASP.", "The gap in r²SCAN is usually too narrow, but the 4f levels that are left out, above all Pr's and Tb's, can really lie inside a wide gap, and make the real one narrower still."], "structure": {"cell": {"a": 6.48, "c": 5.847}, "sites": [["Ba", "2a", 0, 0, 0], ["Ho", "4h", 0.1731, 0.6731, 0.5], ["Pd", "2d", 0, 0.5, 0], ["O", "2b", 0, 0, 0.5], ["O", "8k", 0.3592, 0.8592, 0.2603]], "relaxed_in": "r²SCAN", "starting_structure": "a measured one from the Crystallography Open Database"}, "values": {"formation_energy_with_its_atom_put_in_its_element_eV": 3.98, "the_same_with_no_atom_moved_eV": 4.99, "element_as": "O₂ molecules", "change_of_net_moment_without_4f_moments_muB": 0.0}, "ground_state": {"method": "r²SCAN", "program": "our DFT code", "energy_above_hull_meV_per_atom": 3, "magnetic_order_without_4f_moments": "none"}, "notes_on_the_results": {"notes": ["Of the sites that DFT relaxed, the cheapest is O2.", "Relaxing moves the nearest atoms: 1 Pd by 0.38 Å inwards; 1 Ho by 0.03 Å outwards. The only distance that shortens by 0.4 Å or more, to under 3.6 Å, is O–O, from 3.81 to 3.40 Å.", "The crystal's gap in r²SCAN is 2.47 eV, and the vacancy leaves 2.0 electrons in it, about 0.6 eV above the valence band. Further filled levels lie up to about 0.1 eV above the valence band.", "A learned potential (PET-OMat) gave DFT its first guesses, and found no other low minimum by pushing the atoms around this vacancy. From the undistorted crystal, DFT reached the same energy. Also relaxed: O1, 1.39 eV higher (its largest move is O's 0.22 Å and its highest filled level lies about 2.1 eV above the valence band)."]}, "run_times": {"this_property": ["The learned potential PET-OMat, relaxations of a supercell with a vacancy (71 atoms, 2 defect positions): 63 s on 16 vCPUs (AMD EPYC).", "Our DFT code, r²SCAN relaxation in a fixed cell, 5 runs (2×2×2 k-mesh): from 19 s (71 atoms, 5 steps) to 36 s (71 atoms, 7 steps) on 16 vCPUs (AMD EPYC), summing to 2.4 min.", "Our DFT code, r²SCAN single point, 12 runs (71 atoms): from 22 s to 79 s (both of those: 2×2×2 k-mesh, spin-polarised) on 16 vCPUs (AMD EPYC), summing to 9.0 min.", "Our DFT code, r²SCAN single point, 2 runs (18 atoms): 10 s (32 k-points) and 14 s (108 k-points) on 4 vCPUs (AMD EPYC).", "Together these used 3.4 vCPU-hours.", "Its runs, timed or not, include those on the perfect crystal, but not any shared ones behind its element's energy."]}}